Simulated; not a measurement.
{"formula": "NbBe12", "space_group": "I4/mmm", "property": "optical response and colour of a metal", "method": {"name": "r²SCAN", "program": "dft", "known_error": "In our tests on 21 metals, its reflectance near 633 nm missed the measured one by 4 percentage points in the median, but by 19 to 28 in copper, TiN and AuAl₂, and in an earlier test by 38 in VN."}, "notes": ["The spectrum is that of independent particles, without local fields or spin–orbit coupling. The free electrons' damping isn't calculated, but taken as 0.1 eV. The transitions between bands are smeared by 0.1 eV, and their lifetimes, which would smooth peaks and dips, are left out.", "A reflectance is a flat surface's at normal incidence, and the colour is that of its mirror reflection in daylight. They and ε are means over polarisations. The film is free-standing and has that mean ε, and the sunlight is AM1.5G. The sphere is far smaller than the wavelength, and a value for a range is a mean over photon energy.", "The lowest plasmon is taken as the first energy at which ε₁ rises through zero with an ε₂ under 2, or under 5 if that zero is sharp. The strongest peak of energy loss can lie far higher. Over 8 eV ε₁ often grazes zero, so the plasmon can be many eV wide, and another zero could have counted. Its energy hasn't been tested against measurement."], "values": {"unscreened_plasma_energy_of_free_electrons_eV": 4.76, "least_unscreened_plasma_energy_over_polarisations_eV": 4.26, "polarisation_of_plasmon_and_onset": "along c", "lowest_plasmon_eV": 19.87, "interband_onset_eV": null, "reflectance_percent": {"450 nm": 45, "550 nm": 50, "633 nm": 54, "650 nm": 54}, "permittivity_at_633_nm": {"ε1": -0.22, "ε2": 20}, "interband_ε2": {"0.5 eV": 32, "0.75 eV": 24, "1 eV": 27, "1.25 eV": 28, "1.5 eV": 23, "2 eV": 19, "3 eV": 14, "5 eV": 12}, "plasmonic_quality_−ε1/ε2_at_633_nm": 0.01, "colour_CIELAB": {"L*": 76, "a*": 2, "b*": 6, "C*": 6}, "sunlight_absorbed_by_an_opaque_piece_percent": 44, "daylight_through_a_10_nm_film_percent": 27, "width_of_hyperbolic_range_eV": 0.0, "absorption_of_a_small_sphere_in_water_um2_per_um3": {"400 to 700 nm": 15, "700 to 1350 nm": 5.5}, "mean_interband_ε2_from_800_to_2500_nm": 26}, "structure": {"cell": {"a": 7.331, "c": 4.189}, "sites": [["Nb", "2a", 0, 0, 0], ["Be", "8f", 0.25, 0.25, 0.25], ["Be", "8i", 0.3522, 0, 0], ["Be", "8j", 0.2828, 0.5, 0]], "relaxed_in": "r²SCAN", "starting_structure": "a calculated one from the Materials Project"}, "ground_state": {"method": "r²SCAN", "program": "dft", "energy_above_hull_meV_per_atom": 0, "magnetic_order": "none"}, "notes_on_the_results": {"notes": ["The free electrons' plasma energy is 4.76 eV (4.3 across c and 5.6 along c). The plasmon is given for light polarised along c, where the crystal conducts best. That polarisation's ε₁ first rises through zero at 3.36 eV, but with an ε₂ of 13 that is too damped to count as a plasmon. The lowest zero that is sharp, or has little loss, is the plasmon at 19.87 eV.", "Up to 8 eV, the mean ε₂ of the transitions between bands has a local peak of 15 at 4.5 eV. For light polarised along c, the ε₂ of the transitions between bands is already over 1 at 0.3 eV, the lowest energy that is looked at, so no onset is given. A clear window, in which it stays under 1 just above the plasmon, is looked for only where the plasmon lies under 5 eV.", "At 633 nm, by axis, ε is 0.34 + 19i across c and −1.3 + 20i along c. Depending on the polarisation, it reflects 53% across c and 55% along c, a contrast of 2 points.", "The absorption of a small sphere of it in water has no strong, clear peak between 0.5 and 5 eV, but rises to 44 μm² per μm³ by 5 eV. The sphere's plasmon needs ε₁ near −3.5 and a small ε₂.", "From 2.18 eV to 3.35 eV, ε₁ is negative for one polarisation and positive for another, and that is the widest of several such stretches. But to count as hyperbolic it has to be larger in size than ε₂ in both, and no such range is 0.05 eV wide. Within that stretch it comes nearest at 2.56 eV, where ε is 3.7 + 12i across c and −1.9 + 17i along c."]}, "run_times": {"this_property": ["r²SCAN single point with independent-particle optics (13 atoms, 648 k-points, 46 empty bands): 2.6 min on 4 vCPUs (AMD EPYC)."]}}